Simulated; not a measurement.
{"formula": "Pd3Ag2Sb2", "space_group": "R-3m", "property": "Bader charges", "method": {"name": "r²SCAN, with Bader's analysis of the density", "program": "our DFT code", "known_error": "In our tests on over 100 crystals, our DFT code's and VASP's mean charges of an element differed by 0.01 e in the median, and by about 0.3 e at most, in perchlorates, where our DFT code's match a calculation with all the electrons."}, "notes": ["Sites are numbered by element in the order of the structure's list, and are given only where an element's atoms differ by 0.05 e or more.", "A Bader charge is not an oxidation state: in a salt it's usually smaller, and in an alloy it also counts how the atoms share the space.", "Our own script averages the atoms' charges, and gives any maximum of the density on a bond between two like atoms of a non-metal or metalloid to those atoms.", "Electrons between the atoms, as in an electride, count as an atom's unless the density has a maximum there.", "The values leave out spin–orbit coupling."], "structure": {"cell": {"a": 4.594, "c": 20.971}, "sites": [["Pd", "3a", 0, 0, 0], ["Pd", "6c", 0, 0, 0.2735], ["Ag", "6c", 0, 0, 0.1383], ["Sb", "6c", 0, 0, 0.404]], "relaxed_in": "r²SCAN", "starting_structure": "a calculated one from the Alexandria database"}, "values": {"mean_charges_e": {"Pd": -0.32, "Ag": 0.08, "Sb": 0.4}, "charges_of_unlike_sites_e": {"Pd1": -0.2, "Pd2": -0.38}, "mean_basin_volumes_Å3": {"Pd": 17.0, "Ag": 18.0, "Sb": 20.4}}, "ground_state": {"method": "r²SCAN", "program": "our DFT code", "energy_above_hull_meV_per_atom": 56, "magnetic_order": "none"}, "run_times": {"this_property": ["Our DFT code, r²SCAN single point with Bader charges (7 atoms, 864 k-points): 20 s on 4 vCPUs (AMD EPYC)."]}}